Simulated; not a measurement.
{"formula": "AgCuHgGeTe4", "space_group": "I-4", "property": "surface energy and work function", "of": {"face": "(1 0 1)", "terminations": ["half a plane of Te, with Hg at 0.67 Å beneath it as cut", "half a plane of Te, with Ag at 0.73 Å beneath it as cut"]}, "method": {"name": "r²SCAN+rVV10 on a slab", "program": "dft", "known_error": "In our r²SCAN tests, work functions were 0.2 eV too low on average and up to 0.7 (37 faces of 16 crystals), and five elements' mean surface energies within 21% of measurement; compounds' are untested."}, "notes": ["The surface stress is rough: in our test on one face of a metal, it went from 0.8 to 1.9 N/m with the mesh and the thickness.", "The cut leaves half of one plane on each side, and a face that ends in a whole plane can have very different values.", "The cut breaks 3.5 Ag–Te (2.74 Å), 3.5 Hg–Te (2.85 Å), 1.2 Cu–Te (2.54 Å) and 1.2 Ge–Te (2.63 Å) bonds per nm², for the two new faces together.", "The slab's two sides differ, so its energy and stress are their means, and any pair of numbers is in the order of the terminations.", "The slab is bare and stoichiometric. A learned potential (PET-OMat) chose its cut and starting positions, from which r²SCAN+rVV10 relaxed it, with its middle held. A reconstruction may have been missed, and no other thickness was tried.", "The values leave out spin–orbit coupling.", "The remaining notes are on the crystal's structure and ground state.", "r²SCAN+rVV10 puts Cu's and Ag's filled d levels too high, so such a compound's gap is typically 0.6 to 1.1 eV too narrow, and can close."], "caution": "Some of these results are doubtful; see the notes after them.", "values": {"mean_surface_energy_J_per_m2": 0.5, "work_function_eV": [4.87, 5.15], "mean_tensile_surface_stress_averaged_over_directions_N_per_m": 0.6, "outer_atoms_move_out_from_slab_middle_A": [{"Te": 0.03}, {"Te": -0.37}]}, "structure": {"cell": {"a": 6.292, "c": 12.058}, "sites": [["Ag", "2a", 0, 0, 0], ["Cu", "2b", 0, 0, 0.5], ["Hg", "2c", 0, 0.5, 0.25], ["Ge", "2d", 0, 0.5, 0.75], ["Te", "8g", 0.2211, 0.2521, 0.6177]], "relaxed_in": "r²SCAN+rVV10", "starting_structure": "a calculated one from the Open Quantum Materials Database", "slab": {"atoms": 48, "thickness_A": 16.7, "surface_cell": {"a": 7.49, "b": 11.63, "gamma": 100.9}}}, "ground_state": {"method": "r²SCAN+rVV10", "program": "dft", "energy_above_hull_meV_per_atom": 8, "magnetic_order": "none"}, "notes_on_the_results": {"notes": ["Relaxing forms new Ag–Ge bonds of 2.80 Å.", "It moves Ag atoms by up to 1.5 Å, so the values are of a face that has rearranged, and may no longer end as it was cut.", "Another cut of this face gives 0.42 J/m², as the mean of its two sides.", "Another cut of this face gives 0.5 J/m², as the mean of its two sides."]}, "run_times": {"this_property": ["The learned potential PET-OMat, first guess at the structure, which DFT may not use (8 atoms): 9 s on 4 vCPUs (AMD EPYC).", "The learned potential PET-OMat, screening and relaxations of candidate slabs, 3 runs (at most 112 atoms): from 64 s (1 face) to 5.7 min (14 faces) on 16 vCPUs, summing to 8.6 min.", "r²SCAN+rVV10 relaxation in a fixed cell, 7 runs (cell with vacuum): from 86 s (24 atoms, 25 k-points, 5 steps) to 9.6 min (48 atoms, 18 k-points, 19 steps) on 16 vCPUs, summing to 32 min.", "r²SCAN+rVV10 single point, 11 runs: from 59 s (8 atoms, 891 k-points) to 3.8 min (48 atoms, 45 k-points, cell with vacuum) on 16 vCPUs, summing to 24 min.", "r²SCAN+rVV10 single point (8 atoms, 864 k-points): 2.7 min on 4 vCPUs (AMD EPYC 9R45).", "r²SCAN+rVV10 single point with band energies, 4 runs (cell with vacuum): from 2.6 min (24 atoms, 72 k-points, bands at 20 k-points) to 5.4 min (48 atoms, 40 k-points, bands at 17 k-points) on 16 vCPUs (AMD EPYC), summing to 18 min.", "Together these used 22 vCPU-hours.", "These runs were for 7 cuts of its faces together."]}}